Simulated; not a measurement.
{"formula": "MgSn2", "space_group": "Fddd", "property": "optical response and colour of a metal", "method": {"name": "r²SCAN", "program": "dft", "known_error": "In our tests on 21 metals, its reflectance near 633 nm missed the measured one by 4 percentage points in the median, but by 19 to 28 in copper, TiN and AuAl₂, and in an earlier test by 38 in VN."}, "notes": ["The spectrum is that of independent particles, without local fields or spin–orbit coupling. The free electrons' damping isn't calculated, but taken as 0.1 eV. The transitions between bands are smeared by 0.1 eV, and their lifetimes, which would smooth peaks and dips, are left out.", "A reflectance is a flat surface's at normal incidence, and the colour is that of its mirror reflection in daylight. They and ε are means over polarisations. The film is free-standing and has that mean ε, and the sunlight is AM1.5G. The sphere is far smaller than the wavelength, and a value for a range is a mean over photon energy. The dip is the lowest clear local minimum from 390 to 750 nm, and its place is only rough.", "The lowest plasmon is taken as the first energy at which ε₁ rises through zero with an ε₂ under 2, or under 5 if that zero is sharp. The strongest peak of energy loss can lie far higher. Over 8 eV ε₁ often grazes zero, so the plasmon can be many eV wide, and another zero could have counted. Its energy hasn't been tested against measurement.", "The remaining notes are on the crystal's structure and ground state.", "r²SCAN puts grey tin, the reference for Sn, about 0.1 eV per atom too far below white tin, the metal (against the real difference in Mehl et al., arXiv:2010.07168). So a metal's formation energy can be about 0.1 eV too high for each Sn atom, as our fit to measured intermetallics also finds, with a wide scatter. That changes its energy above the hull only where elemental Sn is a competing phase."], "structure": {"origin_choice": 2, "cell": {"a": 5.943, "b": 9.425, "c": 10.643}, "sites": [["Mg", "8a", 0.125, 0.125, 0.125], ["Sn", "16f", 0.125, 0.4563, 0.125]], "relaxed_in": "r²SCAN", "starting_structure": "a calculated one from the Alexandria database"}, "values": {"unscreened_plasma_energy_of_free_electrons_eV": 7.12, "least_unscreened_plasma_energy_over_polarisations_eV": 6.16, "polarisation_of_plasmon_and_onset": "along a", "lowest_plasmon_eV": 13.2, "interband_onset_eV": null, "reflectance_percent": {"450 nm": 83, "550 nm": 81, "633 nm": 80, "650 nm": 79}, "permittivity_at_633_nm": {"ε1": -33, "ε2": 37}, "dip_in_reflectance": {"wavelength_nm": 690, "reflectance_percent": 79}, "interband_ε2": {"0.5 eV": 137, "0.75 eV": 103, "1 eV": 69, "1.25 eV": 54, "1.5 eV": 48, "2 eV": 34, "3 eV": 9.5, "5 eV": 1.8}, "plasmonic_quality_−ε1/ε2_at_633_nm": 0.89, "colour_CIELAB": {"L*": 92, "a*": 0, "b*": -2, "C*": 2}, "sunlight_absorbed_by_an_opaque_piece_percent": 18, "daylight_through_a_10_nm_film_percent": 10, "width_of_hyperbolic_range_eV": 0.0, "absorption_of_a_small_sphere_in_water_um2_per_um3": {"400 to 700 nm": 5.3, "700 to 1350 nm": 1.8}, "mean_interband_ε2_from_800_to_2500_nm": 78}, "ground_state": {"method": "r²SCAN", "program": "dft", "energy_above_hull_meV_per_atom": 169, "magnetic_order": "none"}, "notes_on_the_results": {"notes": ["The free electrons' plasma energy is 7.12 eV (8.3 along a, 6.2 along b and 6.7 along c). The plasmon is given for light polarised along a, where the crystal conducts best. With the transitions between bands, the lowest plasmon lies at 13.20 eV, where that polarisation's ε₁ rises through zero and ε₂, with the free electrons' part, is 0.12.", "For light polarised along a, the ε₂ of the transitions between bands is already over 1 at 0.3 eV, the lowest energy that is looked at, so no onset is given. A clear window, in which it stays under 1 just above the plasmon, is looked for only where the plasmon lies under 5 eV.", "At 633 nm, depending on the polarisation, it reflects 81% along a, 78% along b and 80% along c, a contrast of 3 points.", "The absorption of a small sphere of it in water has no strong, clear peak between 0.5 and 5 eV, but rises to 63 μm² per μm³ by 5 eV. The sphere's plasmon needs ε₁ near −3.5 and a small ε₂.", "The remaining notes are on the crystal's structure and ground state.", "Another structure of this formula, one from the Materials Project in space group Cmmm, lies 39 meV per atom below the crystal."]}, "run_times": {"this_property": ["r²SCAN single point with independent-particle optics (6 atoms, 384 k-points, 192-point k-mesh for the optics, 83 bands, k·p interpolation between the k-points): 2.6 min on 4 vCPUs (Intel Xeon)."]}}